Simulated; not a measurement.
{"formula": "LaNi2", "space_group": "Fd-3m", "property": "dilute substitutional solute", "of": {"solute": "Al"}, "method": {"name": "r²SCAN supercell, relaxed in a fixed cell and corrected for its strain", "program": "dft", "known_error": "In pure non-magnetic metals, plain r²SCAN missed 22 measured heats of solution by 0.13 eV on average and up to 0.5, 32 changes of volume by 0.6 Å³ and up to 3.8, with transition metals' the worst, and 18 bindings with a vacancy by 0.07 eV and up to 0.2, and all three heats at saturation were 0.3 to 0.7 eV too high; no compound was checked."}, "notes": ["One atom of Al took the place of one of Ni or La in a supercell of 48 atoms that repeats every 10.3 Å, and the atoms were relaxed in the fixed cell. Each of two unlike sites was calculated."], "values": {"replaces": "Ni", "heat_of_solution_from_its_element_eV": -0.54, "chemical_potential_of_the_replaced_atom_for_that_heat_from_its_element_eV": -0.3, "heat_of_solution_at_saturation_eV": 0.64, "change_of_volume_Å3_per_solute_atom": 8.2, "strongest_binding_with_a_neighbouring_vacancy_eV": 0.29, "that_vacancy_is_of": "La"}, "structure": {"origin_choice": 2, "cell": {"a": 7.311}, "sites": [["La", "8a", 0.125, 0.125, 0.125], ["Ni", "16d", 0.5, 0.5, 0.5]], "relaxed_in": "r²SCAN", "starting_structure": "a calculated one from the Materials Project"}, "ground_state": {"method": "r²SCAN", "program": "dft", "energy_above_hull_meV_per_atom": 25, "magnetic_order": "none"}, "notes_on_the_results": {"notes": ["Its heat of solution on Ni is −0.54 eV, counted from fcc Al (space group Fm-3m), so dissolving it gives off heat. By these energies the host lies above a mixture of other phases, and so can't grow in equilibrium. The conditions that those would set stand in for its growth, with a chemical potential, counted from the element at 0 K, of −0.30 eV for Ni. The heat would be −0.53 eV on La. At saturation the heat on Ni is 0.64 eV, with chemical potentials, counted from the elements at 0 K, of −1.17 eV for Al and −0.30 eV for Ni, in equilibrium with solid LaNi from the Materials Project, solid La₇Ni₁₆ from the Materials Project and solid LaNi₂Al from Alexandria. That heat depends on how stable solid LaNi₂Al really is, for which only a predicted structure was used. The higher the heat at saturation, the less dissolves. The host lies 25 meV per atom above its competing phases of other formulas, and is taken as level with them for the chemical potentials, which is a convention: setting them by the host and some of those phases could move a heat by many times that much.", "With the Al on Ni, relaxing moves the nearest atoms: 6 Ni by 0.01 Å inwards; 6 La by 0.12 Å outwards. The Al stays on the site, and as nearest neighbours has 6 Ni at 2.57 Å and 6 La at 3.15 Å. By the cell's stress and the host's bulk modulus, each atom of Al would swell the crystal by 8.2 Å³, or 50% of a mean atom's volume. For the fixed cell's strain, 0.02 eV has been taken off its energy there. This state has no moments, and no run started with one on the solute.", "On La the Al would change the volume by −12.8 Å³, and has 12 Ni at 2.95 Å and 4 La at 3.04 Å.", "Its binding energy with a vacancy of La at 3.03 Å is 0.29 eV, so they attract. There the Al, which is on Ni, hardly moves towards the empty site or away. That is counted from the solute and the vacancy in cells of their own, with every cell corrected for its strain. A lone vacancy takes −0.90 eV on La and 1.25 eV on Ni, in the growth for which the heat of solution is given. No binding was calculated with the Al on La, where its heat is within 0.1 eV of the lowest.", "With a vacancy of Ni at 2.58 Å, one La moves over half way into the empty site, and the cell lies 0.69 eV under the two apart. That can part into other defects than those two, so it isn't counted as a binding, though it may be bound.", "With a vacancy of Ni at 2.58 Å, a check fails. Of the 7 atoms over 5.2 Å away, it moves 1 by more than the 0.5 Å that is allowed. The largest such move is La's 2.19 Å, so the supercell may be too small for it, or the crystal unstable. That bears only on the figures for a pair that doesn't count.", "No site between the atoms was calculated. Each cell was relaxed again after the Al, or a lone vacancy's neighbour, had been pushed 0.3 Å off its place, so that no symmetry could hold it. That gained no more than 0.02 eV. A lower form may still have been missed. Zero-point motion and the entropy of vibrations are left out."]}, "run_times": {"this_property": ["Choice of a supercell: 3 s on 16 vCPUs (AMD EPYC).", "r²SCAN single point, 3 runs (6 atoms, 12×12×12 k-mesh): 11 to 16 s each on 4 vCPUs (Intel Xeon), summing to 38 s.", "r²SCAN single point, 12 runs: from 28 s (47 atoms, 3×3×3 k-mesh, spin-polarised) to 4.5 min (47 atoms, 6×6×6 k-mesh) on 16 vCPUs, summing to 19 min.", "r²SCAN relaxation in a fixed cell, 18 runs (3×3×3 k-mesh): from 17 s (48 atoms, 4 steps) to 3.9 min (47 atoms, 11 steps) on 16 vCPUs, summing to 25 min.", "Together these used 12 vCPU-hours.", "Its runs, timed or not, include those on the perfect crystal, but not any shared ones behind its elements' energies and its competing phases."]}}